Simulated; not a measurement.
{"formula": "Na3Ce3CrO8", "space_group": "R-3m", "property": "band gap", "method": {"name": "HSE06, without phonons or spin–orbit coupling", "program": "dft"}, "notes": ["HSE06 exaggerates a metal's splitting of the spins, and can make a half-metal of one that really has no such gap, or no moments.", "The calculation keeps the crystal's symmetry, so it could miss a gap that needs orbitals or charges to order, or atoms to pair.", "The remaining notes are on the crystal's structure and ground state.", "r²SCAN+U can choose the wrong magnetic order, or give one to a crystal that really has none."], "caution": "Some of these results are doubtful; see the notes after them.", "values": {"band_gap_eV": 0.0, "gap_of_one_spin_eV": 5.01, "sizes_of_the_largest_moments_within_atomic_spheres_μB": {"Cr": 2.55, "Ce": 0.62}}, "structure": {"cell": {"a": 6.869, "c": 16.373}, "sites": [["Na", "9d", 0.5, 0, 0.5], ["Ce", "9e", 0.5, 0, 0], ["Cr", "3a", 0, 0, 0], ["O", "6c", 0, 0, 0.2585], ["O", "18h", 0.1496, 0.8504, 0.0656]], "relaxed_in": "r²SCAN+U (U = 1 eV on Ce and 1 eV on Cr)", "starting_structure": "a calculated one from the Alexandria database"}, "ground_state": {"method": "r²SCAN+U", "program": "dft", "energy_above_hull_meV_per_atom": 140, "band_gap_eV": 0.0, "magnetic_order": "ferromagnetic", "kind_of_order_is_decided_in_this_method": false}, "notes_on_the_results": {"notes": ["The bands touch, cross or nearly do, so any gap is under 0.05 eV.", "The band edges aren't followed once the gap has closed, so how far the bands overlap or have crossed is unknown.", "It is a half-metal in HSE06: the minority spin has a gap of 5.01 eV, with the Fermi level about 2.6 eV above the gap's lower edge.", "In r²SCAN+U it is a half-metal too.", "The remaining notes are on the crystal's structure and ground state.", "One compound that might be among its lowest competing phases, Ce₁₆O₂₇ (from the Materials Project, space group P1, with 86 atoms in its primitive cell), went uncalculated, so the energy above the hull may be too low.", "The magnetic order is undecided, since the lowest states are too close to rank with confidence.", "The ground state's Fermi level lies about 0.3 eV above a gap of about 1.1 eV, with 2 electrons between them for every 15 atoms, and less than 0.1 eV below a gap of about 1.3 eV, with 1 hole between them for every 15 atoms.", "The crystal comes out as a metal with its U, which suits insulators: a U favours moments, and an order of charges or orbitals that would open a gap can be missed."], "on_the_method": {"known_error": "In our tests HSE06 and r²SCAN disagreed on which magnets are half-metals, as on Co₂MnSi and Co₂FeSi, and we have no test of one spin's gap against measurement."}}, "run_times": {"this_property": ["HSE06 single point with band energies, 2 runs (15 atoms, 4×4×4 k-mesh, bands at 1 k-point, spin-polarised): 3.1 to 40 min each on 16 vCPUs (Intel Xeon).", "PBEsol+U single point, 7 runs (15 atoms, 16 k-points, spin-polarised): 8 to 27 s each on 4 vCPUs (AMD EPYC), summing to 1.8 min.", "PBEsol+U search for the lowest filling of the orbitals (15 atoms, 16 k-points, spin-polarised, light settings): 42 s on 4 vCPUs (AMD EPYC).", "Together these used 12 vCPU-hours."]}}